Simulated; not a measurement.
{"material": "amorphous SnO₂ on monolayer MoS₂", "family": "amorphous insulators on monolayer channels", "design": {"channel": "MoS2", "host": "Sn", "guest": "Sn", "share": 0.3, "nitrogen": 0}, "what": "one periodic stack of amorphous SnO₂ and monolayer MoS₂, with two interfaces", "formula": "Mo12Sn40H8O84S24", "method": "A stack is periodic, with one perfect trigonal prismatic sheet of 12 formula units between the two faces of a film of the insulator. The film was melted and quenched alone by the learned potential PET-MAD, with every mass set to 25 u, and four hydrogens on each face, which extra anions balance (two H₂O in an oxide). Restraints kept it within 21 Å, the anions apart, and each hydrogen on an anion near its face. That potential, with D3's dispersion, laid the sheet on the film and set the stack's height. Then r²SCAN+rVV10 relaxed its atoms for up to about eight steps at Γ, and r²SCAN at one other k-point lined up the sheet and the film's middle by the potentials at their atoms. The insulator's edges are medians over 6 cells of the glass alone, which PET-MAD quenched and r²SCAN relaxed. They are from PBE0 with 1/ε∞ of exact exchange, in one snapshot of PET-MAD's zero-point and 300 K vibrations. The sheet is cut from the 2H crystal, as r²SCAN+rVV10 relaxes that. Its edges are the free sheet's in HSE06, each moved as spin–orbit coupling moves r²SCAN's. The code is our DFT code, but for the crystal, the spin–orbit shifts and the glass's ε∞, which are VASP's.", "check_against_measurements": {"summary": "This method failed its check, against 20 barriers for holes by photoemission on MoS₂ and WS₂ of one or more layers. A change of insulator was 1.31 eV off (root mean square), where 0.5 was allowed and predicting no change gives 1.28. The values were 1.0 eV off, and the worst, one each of TiO₂ and ZnO, 2.5 eV. Three changes of channel on silica were 0.95 eV off, against 0.57. Six conduction edges by internal photoemission were from 0.4 eV too low to 1.4 eV too high. These figures are from before hydrogen was tethered to the anions in the melt. The channel's gap, which the barrier for electrons subtracts, is unchecked, as are the density, the permittivity and the bonds.", "properties": {}}, "caveats": ["The barriers rest on the dipoles of the film's faces, which the potential and the assumed amount of hydrogen set, and the standard errors leave that out. The potential feels no long-range field, and nothing keeps a film unpolarised. So a stack's barriers are for the film's middle, between faces whose own can differ by 2 eV. An insulator that is grown on a sheet may meet it quite differently, and its screening of the sheet's gap isn't included.", "A stack has a gap if r²SCAN gives it over 0.3 eV at its one k-point. The others are averaged in, and the mean is unsound if they are the majority.", "By our own rule, a cell is partly crystallised if its cations' strongest Bragg peak is over half a perfect crystal's. Glassy ones have 0.15 to 0.4 of it, and some lie between.", "The hybrid's gaps of these glasses can miss those of real films by about 2 eV either way. Silica's is 9.9 eV against a measured 8.9 (Afanas'ev and Stesmans, 2000).", "The quick quench leaves defects in some films, such as molecules of water, or silicon with under four anions."], "this_stack": {"electron_barrier_ev": -2.133, "hole_barrier_ev": 2.933, "r2scan_gap_at_one_k_point_ev": 0.219}, "mean_of_all_stacks": {"electron_barrier_ev": -1.781, "hole_barrier_ev": 2.582, "percent_with_a_gap": 81.25}, "partly_crystallised": false, "strongest_bragg_peak_of_the_cations": 0.192, "closest_pair_across_without_hydrogen": {"atoms": "S–O", "angstrom": 2.8}, "hydrogens_on_no_anion": 0, "oxygens_with_two_or_more_hydrogens": 0, "quench_ps": 15.6, "structure_from_learned_potential": {"lattice_angstrom": [[11.0, 0.0, 0.0], [-5.5, 9.526, 0.0], [0.0, 0.0, 25.129]], "sites_fractional": [["Mo", 0.1526, 0.6742, 0.0635], ["S", 0.8187, 0.3405, 0.0009], ["S", 0.8191, 0.3397, 0.1252], ["Mo", 0.3183, 0.0067, 0.0634], ["S", 0.9856, 0.674, 0.0015], ["S", 0.9853, 0.6737, 0.1253], ["Mo", 0.1517, 0.1736, 0.063], ["S", 0.8182, 0.84, 0.0018], ["S", 0.819, 0.8425, 0.1256], ["Mo", 0.3197, 0.5077, 0.0632], ["S", 0.9848, 0.1734, 0.0009], ["S", 0.9841, 0.173, 0.1245], ["Mo", 0.4855, 0.8415, 0.064], ["S", 0.1527, 0.5076, 0.0014], ["S", 0.1525, 0.5065, 0.125], ["Mo", 0.486, 0.3399, 0.0626], ["S", 0.1516, 0.0066, 0.0017], ["S", 0.1524, 0.0081, 0.1254], ["Mo", 0.6521, 0.6746, 0.0639], ["S", 0.3195, 0.3411, 0.0008], ["S", 0.3208, 0.3411, 0.1241], ["Mo", 0.8179, 0.0071, 0.0629], ["S", 0.486, 0.6762, 0.0025], ["S", 0.4851, 0.6744, 0.1259], ["Mo", 0.6522, 0.1732, 0.0629], ["S", 0.3191, 0.8406, 0.0017], ["S", 0.3187, 0.8412, 0.1255], ["Mo", 0.8193, 0.5065, 0.0634], ["S", 0.4849, 0.1727, 0.001], ["S", 0.4858, 0.1738, 0.1248], ["Mo", 0.9854, 0.8408, 0.0636], ["S", 0.6539, 0.5084, 0.0023], ["S", 0.6518, 0.5062, 0.1252], ["Mo", 0.985, 0.3394, 0.0629], ["S", 0.6513, 0.0062, 0.0011], ["S", 0.653, 0.0084, 0.1254], ["Sn", 0.7805, 0.2726, 0.4369], ["Sn", 0.6258, 0.0847, 0.5798], ["Sn", 0.9801, 0.9496, 0.8348], ["Sn", 0.778, 0.7298, 0.417], ["O", 0.3502, 0.5629, 0.4882], ["O", 0.3757, 0.3219, 0.4822], ["O", 0.9678, 0.9999, 0.6777], ["O", 0.0848, 0.3387, 0.5141], ["Sn", 0.6588, 0.7501, 0.6169], ["Sn", 0.9107, 0.3569, 0.6962], ["Sn", 0.3874, 0.3484, 0.6518], ["O", 0.6343, 0.4916, 0.5084], ["O", 0.2151, 0.4164, 0.8004], ["Sn", 0.7082, 0.4379, 0.571], ["O", 0.2869, 0.5167, 0.3744], ["O", 0.155, 0.281, 0.2168], ["O", 0.5763, 0.5603, 0.423], ["Sn", 0.1641, 0.0499, 0.7048], ["Sn", 0.9921, 0.6943, 0.6504], ["O", 0.1427, 0.611, 0.486], ["O", 0.7575, 0.45, 0.423], ["O", 0.2967, 0.3366, 0.5769], ["O", 0.4011, 0.9556, 0.8558], ["Sn", 0.6455, 0.0708, 0.3095], ["O", 0.1678, 0.9738, 0.8754], ["O", 0.5546, 0.5892, 0.911], ["O", 0.4496, 0.0515, 0.3282], ["O", 0.9014, 0.5176, 0.6014], ["O", 0.8406, 0.2302, 0.5922], ["O", 0.6955, 0.101, 0.5047], ["Sn", 0.3242, 0.9342, 0.6378], ["O", 0.1956, 0.5945, 0.5829], ["O", 0.9073, 0.317, 0.8754], ["O", 0.9154, 0.0783, 0.7967], ["O", 0.1296, 0.0096, 0.4887], ["Sn", 0.8859, 0.3748, 0.296], ["O", 0.7298, 0.8216, 0.4751], ["Sn", 0.1931, 0.3849, 0.2843], ["O", 0.4706, 0.3468, 0.358], ["O", 0.8656, 0.5412, 0.2939], ["O", 0.3069, 0.0988, 0.4034], ["O", 0.8077, 0.622, 0.6789], ["O", 0.4001, 0.5125, 0.2799], ["O", 0.2194, 0.828, 0.4218], ["Sn", 0.4713, 0.5351, 0.353], ["O", 0.3433, 0.1754, 0.2458], ["O", 0.9426, 0.9454, 0.398], ["O", 0.3581, 0.257, 0.8338], ["O", 0.6588, 0.7627, 0.6948], ["Sn", 0.9923, 0.7455, 0.2964], ["O", 0.3004, 0.1174, 0.6406], ["O", 0.5702, 0.4956, 0.6077], ["Sn", 0.6688, 0.9522, 0.4542], ["O", 0.5837, 0.9596, 0.3829], ["O", 0.5605, 0.1823, 0.441], ["O", 0.14, 0.9338, 0.3268], ["O", 0.0192, 0.0735, 0.5644], ["O", 0.0765, 0.1563, 0.8742], ["Sn", 0.3373, 0.0713, 0.8191], ["O", 0.4561, 0.8577, 0.4673], ["O", 0.6187, 0.9795, 0.7581], ["O", 0.1349, 0.2511, 0.4309], ["O", 0.7494, 0.2513, 0.3554], ["O", 0.8606, 0.4154, 0.5078], ["O", 0.8441, 0.1433, 0.6942], ["O", 0.1361, 0.0054, 0.7815], ["Sn", 0.174, 0.4559, 0.4418], ["Sn", 0.7049, 0.6008, 0.8638], ["Sn", 0.3235, 0.1465, 0.3237], ["O", 0.5333, 0.0546, 0.6533], ["O", 0.1469, 0.8616, 0.6883], ["O", 0.5805, 0.2387, 0.5708], ["O", 0.8482, 0.1306, 0.4274], ["Sn", 0.7794, 0.9582, 0.7374], ["Sn", 0.1127, 0.9258, 0.4093], ["O", 0.7174, 0.3154, 0.6942], ["Sn", 0.9218, 0.1148, 0.6253], ["O", 0.1322, 0.7412, 0.2465], ["O", 0.9233, 0.7342, 0.4801], ["O", 0.1084, 0.8203, 0.5874], ["Sn", 0.587, 0.1308, 0.7302], ["O", 0.6078, 0.2171, 0.8039], ["O", 0.9897, 0.4361, 0.4136], ["Sn", 0.0225, 0.279, 0.8253], ["O", 0.3809, 0.0714, 0.7401], ["Sn", 0.4584, 0.4946, 0.5334], ["O", 0.2441, 0.2583, 0.7141], ["Sn", 0.3385, 0.7265, 0.5261], ["O", 0.6691, 0.7191, 0.3458], ["Sn", 0.4181, 0.9834, 0.4087], ["Sn", 0.9912, 0.8758, 0.5427], ["O", 0.0192, 0.316, 0.3299], ["Sn", 0.7867, 0.3725, 0.8321], ["Sn", 0.3736, 0.3898, 0.7777], ["Sn", 0.5433, 0.3577, 0.4352], ["O", 0.7335, 0.4505, 0.8943], ["O", 0.7877, 0.5497, 0.7968], ["O", 0.519, 0.4173, 0.7187], ["Sn", 0.9915, 0.1436, 0.371], ["O", 0.9273, 0.3601, 0.7751], ["O", 0.0809, 0.4795, 0.2542], ["O", 0.1729, 0.2044, 0.3254], ["O", 0.5552, 0.5737, 0.8016], ["O", 0.8232, 0.8192, 0.7747], ["O", 0.5916, 0.8925, 0.2653], ["O", 0.3732, 0.5203, 0.6734], ["O", 0.4988, 0.6837, 0.5665], ["O", 0.0611, 0.3625, 0.6423], ["O", 0.8305, 0.041, 0.319], ["O", 0.3454, 0.7791, 0.6684], ["O", 0.0557, 0.5691, 0.6898], ["O", 0.7442, 0.2168, 0.2524], ["Sn", 0.2365, 0.5774, 0.6604], ["Sn", 0.1712, 0.209, 0.5095], ["Sn", 0.9647, 0.5879, 0.4491], ["O", 0.8761, 0.8078, 0.2561], ["O", 0.7206, 0.9565, 0.6032], ["Sn", 0.7416, 0.8551, 0.2843], ["O", 0.4098, 0.9155, 0.5665], ["O", 0.862, 0.793, 0.8827], ["O", 0.9444, 0.711, 0.3833], ["O", 0.8256, 0.7499, 0.5862], ["Sn", 0.0031, 0.4205, 0.5636], ["Sn", 0.6963, 0.6156, 0.7401], ["H", 0.4335, 0.1933, 0.2332], ["H", 0.2206, 0.8276, 0.2488], ["H", 0.1169, 0.581, 0.2482], ["H", 0.2046, 0.2289, 0.2194], ["H", 0.1665, 0.8985, 0.8953], ["H", 0.4932, 0.6081, 0.8896], ["H", 0.4881, 0.9729, 0.8396], ["H", 0.178, 0.1931, 0.8742]]}, "structure_after_r2scan": {"lattice_angstrom": [[11.0, 0.0, 0.0], [-5.5, 9.526, 0.0], [0.0, 0.0, 25.129]], "sites_fractional": [["Mo", 0.1823, 0.7512, 0.0652], ["S", 0.849, 0.4176, 0.003], ["S", 0.8487, 0.4166, 0.1275], ["Mo", 0.3488, 0.0844, 0.0649], ["S", 0.0156, 0.7507, 0.003], ["S", 0.0157, 0.7514, 0.1271], ["Mo", 0.1814, 0.2513, 0.0649], ["S", 0.8488, 0.9175, 0.0026], ["S", 0.8485, 0.9181, 0.127], ["Mo", 0.3495, 0.5843, 0.0647], ["S", 0.0152, 0.2516, 0.0024], ["S", 0.0142, 0.2508, 0.1263], ["Mo", 0.5156, 0.9176, 0.065], ["S", 0.1822, 0.5846, 0.0029], ["S", 0.1827, 0.5842, 0.1268], ["Mo", 0.5154, 0.4177, 0.0646], ["S", 0.182, 0.0847, 0.003], ["S", 0.1817, 0.0844, 0.1265], ["Mo", 0.6824, 0.7509, 0.0649], ["S", 0.3483, 0.4172, 0.0027], ["S", 0.3489, 0.4176, 0.1267], ["Mo", 0.8485, 0.0844, 0.0645], ["S", 0.516, 0.7512, 0.0029], ["S", 0.5158, 0.7508, 0.127], ["Mo", 0.6823, 0.2508, 0.0648], ["S", 0.3486, 0.9176, 0.003], ["S", 0.3491, 0.918, 0.1272], ["Mo", 0.8495, 0.5837, 0.0655], ["S", 0.5155, 0.2508, 0.0026], ["S", 0.5158, 0.2512, 0.1267], ["Mo", 0.0151, 0.9175, 0.0649], ["S", 0.6844, 0.5844, 0.0038], ["S", 0.6819, 0.584, 0.1272], ["Mo", 0.015, 0.4175, 0.0649], ["S", 0.6817, 0.0842, 0.0025], ["S", 0.6822, 0.0843, 0.1268], ["Sn", 0.7795, 0.2541, 0.4347], ["Sn", 0.6134, 0.0601, 0.5786], ["Sn", 0.9619, 0.9268, 0.836], ["Sn", 0.7778, 0.7107, 0.4166], ["O", 0.3441, 0.5407, 0.4864], ["O", 0.3707, 0.2988, 0.4823], ["O", 0.9569, 0.9789, 0.6774], ["O", 0.0778, 0.3178, 0.5125], ["Sn", 0.6469, 0.7279, 0.6172], ["Sn", 0.8986, 0.335, 0.6961], ["Sn", 0.3712, 0.3268, 0.6523], ["O", 0.6287, 0.4699, 0.5103], ["O", 0.1995, 0.3872, 0.8035], ["Sn", 0.692, 0.4136, 0.5757], ["O", 0.2855, 0.4956, 0.3727], ["O", 0.1564, 0.2532, 0.2189], ["O", 0.5745, 0.5431, 0.4239], ["Sn", 0.1528, 0.0284, 0.7053], ["Sn", 0.9762, 0.674, 0.6489], ["O", 0.1414, 0.595, 0.4819], ["O", 0.7529, 0.4313, 0.4216], ["O", 0.2864, 0.3161, 0.5761], ["O", 0.3765, 0.9201, 0.8494], ["Sn", 0.6453, 0.0512, 0.3083], ["O", 0.1491, 0.9516, 0.8768], ["O", 0.5365, 0.5787, 0.9116], ["O", 0.4497, 0.0319, 0.3274], ["O", 0.8914, 0.4991, 0.598], ["O", 0.8286, 0.2076, 0.5919], ["O", 0.6909, 0.0765, 0.5051], ["Sn", 0.3069, 0.9125, 0.634], ["O", 0.1843, 0.5703, 0.5799], ["O", 0.8924, 0.3013, 0.8756], ["O", 0.9007, 0.0581, 0.7968], ["O", 0.1231, 0.9887, 0.4884], ["Sn", 0.8883, 0.3554, 0.2947], ["O", 0.7341, 0.8061, 0.4752], ["Sn", 0.1948, 0.3645, 0.284], ["O", 0.4712, 0.3284, 0.3586], ["O", 0.8715, 0.5232, 0.2942], ["O", 0.3078, 0.0805, 0.4034], ["O", 0.7929, 0.5938, 0.6801], ["O", 0.4022, 0.4917, 0.2797], ["O", 0.2212, 0.8107, 0.4195], ["Sn", 0.4719, 0.5161, 0.353], ["O", 0.3519, 0.1644, 0.2464], ["O", 0.942, 0.9255, 0.3976], ["O", 0.3524, 0.2342, 0.8339], ["O", 0.6471, 0.7407, 0.695], ["Sn", 0.9958, 0.7279, 0.2953], ["O", 0.2857, 0.0978, 0.6396], ["O", 0.5566, 0.4731, 0.609], ["Sn", 0.6678, 0.9324, 0.4537], ["O", 0.5838, 0.9394, 0.3819], ["O", 0.5605, 0.1629, 0.4401], ["O", 0.1402, 0.917, 0.3262], ["O", 0.0073, 0.052, 0.5632], ["O", 0.0417, 0.1238, 0.8783], ["Sn", 0.3156, 0.0441, 0.8192], ["O", 0.4544, 0.8359, 0.466], ["O", 0.6013, 0.9564, 0.7549], ["O", 0.1317, 0.231, 0.4302], ["O", 0.7487, 0.2325, 0.3538], ["O", 0.8596, 0.3917, 0.504], ["O", 0.8329, 0.1222, 0.6938], ["O", 0.1179, 0.982, 0.7821], ["Sn", 0.1688, 0.4354, 0.4395], ["Sn", 0.6836, 0.5782, 0.8662], ["Sn", 0.3246, 0.1281, 0.3235], ["O", 0.5156, 0.0339, 0.6512], ["O", 0.1319, 0.84, 0.6871], ["O", 0.5699, 0.2153, 0.5675], ["O", 0.846, 0.1113, 0.4265], ["Sn", 0.766, 0.9382, 0.7373], ["Sn", 0.1136, 0.908, 0.4086], ["O", 0.7049, 0.2928, 0.6902], ["Sn", 0.911, 0.0929, 0.6249], ["O", 0.1388, 0.7224, 0.2483], ["O", 0.9162, 0.7099, 0.4804], ["O", 0.0983, 0.8006, 0.5862], ["Sn", 0.5706, 0.1105, 0.7282], ["O", 0.5982, 0.1959, 0.8018], ["O", 0.9872, 0.4186, 0.4099], ["Sn", 0.005, 0.2569, 0.8268], ["O", 0.3642, 0.0532, 0.7398], ["Sn", 0.4501, 0.4725, 0.5325], ["O", 0.2288, 0.2367, 0.7147], ["Sn", 0.3313, 0.7045, 0.5239], ["O", 0.6696, 0.6999, 0.3451], ["Sn", 0.4192, 0.9646, 0.4076], ["Sn", 0.9792, 0.8546, 0.5412], ["O", 0.0185, 0.2941, 0.3288], ["Sn", 0.77, 0.3532, 0.8324], ["Sn", 0.3593, 0.3647, 0.7791], ["Sn", 0.5407, 0.3381, 0.4362], ["O", 0.7075, 0.4236, 0.8944], ["O", 0.7734, 0.5306, 0.7984], ["O", 0.5041, 0.3965, 0.7188], ["Sn", 0.99, 0.1224, 0.37], ["O", 0.9145, 0.3398, 0.7748], ["O", 0.0834, 0.4581, 0.2526], ["O", 0.1746, 0.1854, 0.3265], ["O", 0.5382, 0.5503, 0.8022], ["O", 0.8084, 0.799, 0.775], ["O", 0.5912, 0.8728, 0.2645], ["O", 0.36, 0.5013, 0.6712], ["O", 0.4917, 0.6634, 0.5648], ["O", 0.0497, 0.3398, 0.6416], ["O", 0.8291, 0.0187, 0.3183], ["O", 0.3299, 0.7587, 0.6646], ["O", 0.041, 0.5474, 0.6875], ["O", 0.7458, 0.1977, 0.2513], ["Sn", 0.2223, 0.557, 0.6581], ["Sn", 0.1639, 0.1883, 0.5088], ["Sn", 0.9596, 0.566, 0.4479], ["O", 0.8755, 0.786, 0.2557], ["O", 0.7091, 0.9342, 0.6043], ["Sn", 0.7409, 0.8345, 0.2826], ["O", 0.3976, 0.8932, 0.5638], ["O", 0.8437, 0.7695, 0.8832], ["O", 0.9453, 0.6927, 0.383], ["O", 0.8195, 0.7317, 0.5885], ["Sn", 0.9916, 0.3945, 0.5624], ["Sn", 0.6823, 0.5941, 0.7413], ["H", 0.4473, 0.199, 0.2347], ["H", 0.229, 0.8074, 0.2506], ["H", 0.1206, 0.56, 0.2471], ["H", 0.2171, 0.2123, 0.2204], ["H", 0.1422, 0.8749, 0.8978], ["H", 0.4751, 0.596, 0.8894], ["H", 0.4599, 0.933, 0.8311], ["H", 0.1355, 0.1563, 0.8919]]}, "definitions": "The barrier for holes is the channel's valence edge less the insulator's, and that for electrons is the insulator's conduction edge less the channel's. By our own rule, the glass's valence edge passes over one filled level for every 20 anions, which in oxides usually puts it 0.2 to 0.7 eV under the highest, and with nitrogen can put it further. Its conduction edge passes over up to as many empty levels that are spread over fewer than ten atoms.", "run_times": ["r²SCAN and HSE06 on the channel in our DFT code, 2 runs (3 to 12 atoms): 8 to 30 s each on 16 vCPUs (AMD EPYC, Intel Xeon).", "melt, quench and vibrations of the glass with PET-MAD, 6 runs (111 atoms): 838 to 2,584 s each on 4 vCPUs (AMD EPYC, Intel Xeon).", "r²SCAN relaxation of the glass in our DFT code, 6 runs (111 atoms): 96 to 337 s each on 16 vCPUs (AMD EPYC).", "levels of the glass in our DFT code, once with HSE06 and twice with dielectric-dependent PBE0, 6 runs (111 atoms): 281 to 1,157 s each on 16 vCPUs (AMD EPYC, Intel Xeon).", "melt and quench of the film with PET-MAD, 16 runs (132 atoms): 1,699 to 2,839 s each on 4 vCPUs (AMD EPYC).", "relaxation of the sheet on the film with PET-MAD and D3, 16 runs (168 atoms): 515 to 699 s each on 4 vCPUs (AMD EPYC).", "r²SCAN+rVV10 relaxation of the stack in our DFT code, 16 runs (168 atoms): 71 to 121 s each on 16 vCPUs (AMD EPYC, Intel Xeon)."]}